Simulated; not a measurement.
{"formula": "BaPdSi3", "space_group": "I4mm", "property": "phonon-limited electrical resistivity", "method": {"name": "Harmonic phonons and their coupling to the electrons by linear response in r²SCAN, without spin–orbit coupling, and then the Boltzmann equation, whose result our own script scales to the converged plasma energy", "program": "dft", "known_error": "In our tests it gave 0.35 to 1.6 times the measured resistivities of 37 compounds, and typically 0.85 times."}, "notes": ["The mesh of phonons stands for a supercell 12 Å wide. The electrons' smearing of 0.4 eV, with which the phonons were calculated, can hide a weak charge-density wave. For the sums over the Fermi surface, the phonons and their coupling were interpolated onto a much denser mesh.", "The resistivity that is given without an axis is the inverse of the conductivity's mean over directions, the mean free path is a mean too, and the plasma energy a root mean square.", "In our tests on 20 superconductors, λ in r²SCAN was typically 1.5 times the value inferred from experiment."], "caution": "Some of these results are doubtful; see the notes after them.", "structure": {"cell": {"a": 4.408, "c": 10.272}, "sites": [["Ba", "2a", 0, 0, 0], ["Pd", "2a", 0, 0, 0.3532], ["Si", "2a", 0, 0, 0.6144], ["Si", "4b", 0, 0.5, 0.2455]], "relaxed_in": "r²SCAN", "starting_structure": "a calculated one from the Materials Project"}, "values": {"resistivity_300K_microohm_cm": 26, "resistivity_by_axis_300K_microohm_cm": {"a": 21, "c": 49}, "resistivity_rise_300K_percent_per_K": 0.38, "resistivity_77K_microohm_cm": 3.4, "resistivity_of_8nm_wire_along_best_of_three_axes_300K_microohm_cm": 34, "current_weighted_mean_free_path_300K_nm": 6.4, "drude_lifetime_300K_fs": 7.6, "electronic_thermal_conductivity_by_wiedemann_franz_300K_W_per_m_K": 28, "plasma_energy_eV": 5.0, "plasma_energy_by_axis_eV": {"a": 5.6, "c": 3.6}, "root_mean_square_fermi_speed_1e6_m_per_s": 0.74, "states_of_both_spins_at_fermi_level_per_eV_per_atom": 0.35, "electron_phonon_coupling_lambda": 0.59, "transport_electron_phonon_coupling": 0.58, "phonon_energy_below_which_half_of_the_transport_coupling_lies_meV": 20, "phonon_energy_below_which_half_of_the_resistivity_at_77K_lies_meV": 14}, "ground_state": {"method": "r²SCAN", "program": "dft", "energy_above_hull_meV_per_atom": 28, "magnetic_order": "none"}, "notes_on_the_results": {"notes": ["In μΩ cm, the resistivity is 1207 times the transport coupling, λ_tr, over the square of the plasma energy in eV, times 0.93 for how fully 300 K excites the phonons, and times 0.99 for the rest: the current favours the states that scatter least, and the bands change within kT of the Fermi level. The rise with temperature and the value at 77 K are by Ziman's formula, which at 77 K lay 10 to 80% above the full Boltzmann equation in our tests.", "The wire is a square one along a, the best of three directions at right angles, whose walls scatter every electron diffusely. Wires in other directions may differ: in our two tests on cubic metals, they gave up to 7% more in NiAl, and about twice as much in ReO₃.", "The mean free path isn't scaled to the converged plasma energy, and its convergence with the mesh for the Fermi surface wasn't checked. With an eighth of the points on the mesh for the Fermi surface, the resistivity comes out within 1%, and the wire's differs by under 1%. The full mesh's density of states is within 3% of the converged one. The phonons' own mesh wasn't refined. At q = (0.5, 0, 0.5) in the reciprocal axes of the cell that is given, where a distortion would double the primitive cell, the phonons are merely interpolated, so an instability there could be missed."]}, "run_times": {"this_property": ["r²SCAN single point, 2 runs (5 atoms): 6 s (5×5×5 k-mesh) and 14 s (864 k-points) on 4 vCPUs (Intel Xeon).", "r²SCAN relaxation (5 atoms, 400 k-points, 2 steps): 10 s on 4 vCPUs (Intel Xeon).", "r²SCAN DFPT electron–phonon coupling with its ground state, Boltzmann resistivity and Eliashberg equations (5 atoms, 432 k-points, 16-point q-mesh, 8,192-point fine k- and q-mesh): 82 min on 16 vCPUs (Intel Xeon).", "Together these used 22 vCPU-hours."]}}